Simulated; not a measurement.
{"material": "amorphous B₀.₇Dy₀.₃O₁.₅ on Si", "family": "amorphous insulators on silicon, germanium and other cubic channels", "design": {"channel": "Si", "host": "B", "guest": "Dy", "share": 0.3, "nitrogen": 0}, "what": "one periodic stack of amorphous B₀.₇Dy₀.₃O₁.₅ and Si(001), with two interfaces", "formula": "Dy15B35O91Si88", "method": "A stack is periodic, with two abrupt interfaces on Si(001), and has no native oxide, interlayer, hydrogen or fixed charge. The insulator has just enough extra anions to take the electrons of the faces' cut bonds. The insulator was melted and quenched between the faces by the learned potential PET-MAD, with every mass set to 25 u, under restraints that keep the channel whole, its back bonds free of anions, the anions apart and the film unpolarised. Then r²SCAN relaxed it for up to about eight steps at one k-point, with the channel's inner planes held, and lined up the two sides by the potentials at their atoms. The insulator's edges are medians over 6 cells of the glass alone, which PET-MAD quenched and r²SCAN relaxed. They are from PBE0 with 1/ε∞ of exact exchange, in one snapshot of PET-MAD's zero-point and 300 K vibrations. The channel's edges are HSE06's at r²SCAN's lattice, with the valence edge raised as spin–orbit coupling raises r²SCAN's. The code is our DFT code, but for the channel's lattice and spin–orbit shift and the glass's ε∞, which are VASP's.", "check_against_measurements": {"summary": "This method failed its check, against internal photoemission from one group on 12 channels and photoemission from seven groups on silicon. Between channels, a change in the insulator's conduction edge over the channel's valence edge was 0.68 eV off (root mean square), where 0.5 was allowed and predicting no change gives 0.70. A change of insulator was 0.69 eV off for electrons, against 0.64, and 0.87 for holes, against 0.92. Without silica, both were about twice as far off as predicting no change. Against internal photoemission, the conduction edges of insulators other than silica lay 0.5 eV too low on silicon, on average, and 0.5 eV too high on germanium. Barriers for holes were 0.7 eV too high on average, and Al₂O₃'s and HfO₂'s on silicon 0.9 to 2.3 eV too high. Nine of the alloy channels weren't compared, SiGe among them. The channel's gap, which the barrier for electrons subtracts, is unchecked, as are the density, the permittivity and the bonds.", "properties": {}}, "known_limit": "Where our DFT code holds a lanthanide's 4f shell in the core, it uses pslibrary's PAW files with an added f projector. That projector was set by agreement with VASP, so a repeat in VASP isn't wholly independent.", "caveats": ["The potential feels no long-range field, and it sets where the ions near the interface end up, and so the interface's dipole. Melting eight pairs again in r²SCAN moved their mean barriers by up to 0.7 eV, and the standard errors leave that out.", "A stack has a gap if r²SCAN gives it over 0.3 eV at its one k-point. The others are averaged in, and the mean is unsound if they are the majority.", "The learned potential treated Dy as Y. DFT has Dy with its 4f shell in the core, so the edges leave out any 4f levels.", "By our own rule, a cell is partly crystallised if its cations' strongest Bragg peak is over half a perfect crystal's. Glassy ones have 0.15 to 0.4 of it, and some lie between.", "The hybrid's gaps of these glasses can miss those of real films by about 2 eV either way. Silica's is 9.9 eV against a measured 8.9 (Afanas'ev and Stesmans, 2000)."], "this_stack": {"electron_barrier_ev": 3.641, "hole_barrier_ev": 3.323, "r2scan_gap_at_one_k_point_ev": 0.335}, "mean_of_all_stacks": {"electron_barrier_ev": 2.708, "hole_barrier_ev": 4.253, "percent_with_a_gap": 100.0}, "partly_crystallised": false, "strongest_bragg_peak_of_the_cations": 0.244, "mean_atom_of_the_channel_faces": {"bonds_to_insulator_anions": 1.938, "bonds_to_insulator_cations": 0.0, "bonds_along_the_face": 0.0, "share_with_under_four_bonds": 0.062}, "largest_force_left_ev_angstrom": 0.033, "quench_ps": 15.0, "structure_from_learned_potential": {"lattice_angstrom": [[10.88, 0.0, 0.0], [0.0, 10.88, 0.0], [0.0, 0.0, 30.048]], "sites_fractional": [["Si", 0.9676, 0.9712, 0.4616], ["Si", 0.2769, 0.2833, 0.454], ["Si", 0.0415, 0.5309, 0.4637], ["Si", 0.2445, 0.7417, 0.4507], ["Si", 0.5239, 0.0186, 0.4522], ["Si", 0.7222, 0.2244, 0.4476], ["Si", 0.4868, 0.4829, 0.4551], ["Si", 0.7637, 0.7692, 0.4461], ["Si", 0.128, 0.3845, 0.4113], ["Si", 0.3765, 0.1299, 0.4102], ["Si", 0.1188, 0.879, 0.4114], ["Si", 0.3823, 0.6263, 0.4078], ["Si", 0.6197, 0.3738, 0.4064], ["Si", 0.8779, 0.119, 0.4099], ["Si", 0.6282, 0.8831, 0.4036], ["Si", 0.8871, 0.622, 0.4117], ["Si", 0.0021, 0.2522, 0.3656], ["Si", 0.2483, 0.002, 0.3652], ["Si", 0.0024, 0.7506, 0.3634], ["Si", 0.2524, 0.5025, 0.3628], ["Si", 0.4974, 0.2489, 0.3613], ["Si", 0.7551, 0.0053, 0.3604], ["Si", 0.5023, 0.7521, 0.3619], ["Si", 0.7544, 0.5006, 0.3646], ["Si", 0.125, 0.125, 0.3168], ["Si", 0.375, 0.375, 0.3168], ["Si", 0.125, 0.625, 0.3168], ["Si", 0.375, 0.875, 0.3168], ["Si", 0.625, 0.125, 0.3168], ["Si", 0.875, 0.375, 0.3168], ["Si", 0.625, 0.625, 0.3168], ["Si", 0.875, 0.875, 0.3168], ["Si", 0.0, 0.0, 0.2716], ["Si", 0.25, 0.25, 0.2716], ["Si", 0.0, 0.5, 0.2716], ["Si", 0.25, 0.75, 0.2716], ["Si", 0.5, 0.0, 0.2716], ["Si", 0.75, 0.25, 0.2716], ["Si", 0.5, 0.5, 0.2716], ["Si", 0.75, 0.75, 0.2716], ["Si", 0.125, 0.375, 0.2263], ["Si", 0.375, 0.125, 0.2263], ["Si", 0.125, 0.875, 0.2263], ["Si", 0.375, 0.625, 0.2263], ["Si", 0.625, 0.375, 0.2263], ["Si", 0.875, 0.125, 0.2263], ["Si", 0.625, 0.875, 0.2263], ["Si", 0.875, 0.625, 0.2263], ["Si", 0.0, 0.25, 0.181], ["Si", 0.25, 0.0, 0.181], ["Si", 0.0, 0.75, 0.181], ["Si", 0.25, 0.5, 0.181], ["Si", 0.5, 0.25, 0.181], ["Si", 0.75, 0.0, 0.181], ["Si", 0.5, 0.75, 0.181], ["Si", 0.75, 0.5, 0.181], ["Si", 0.125, 0.125, 0.1358], ["Si", 0.375, 0.375, 0.1358], ["Si", 0.125, 0.625, 0.1358], ["Si", 0.375, 0.875, 0.1358], ["Si", 0.625, 0.125, 0.1358], ["Si", 0.875, 0.375, 0.1358], ["Si", 0.625, 0.625, 0.1358], ["Si", 0.875, 0.875, 0.1358], ["Si", 0.9942, 0.0053, 0.0917], ["Si", 0.2469, 0.2534, 0.0892], ["Si", 0.9994, 0.4963, 0.0909], ["Si", 0.26, 0.7472, 0.0926], ["Si", 0.5014, 0.9968, 0.0893], ["Si", 0.7525, 0.2445, 0.0896], ["Si", 0.4971, 0.4998, 0.0908], ["Si", 0.7539, 0.7451, 0.0928], ["Si", 0.117, 0.3747, 0.0425], ["Si", 0.3795, 0.1288, 0.0443], ["Si", 0.1321, 0.8788, 0.0542], ["Si", 0.373, 0.6232, 0.0439], ["Si", 0.6247, 0.3724, 0.048], ["Si", 0.8714, 0.1178, 0.0415], ["Si", 0.6299, 0.8632, 0.048], ["Si", 0.8713, 0.618, 0.0468], ["Si", 0.0058, 0.234, 0.9962], ["Si", 0.2139, 0.0336, 0.0106], ["Si", 0.0184, 0.7422, 0.0139], ["Si", 0.2127, 0.5332, 0.0017], ["Si", 0.4833, 0.2761, 0.0012], ["Si", 0.742, 0.9841, 0.9987], ["Si", 0.5315, 0.7198, 0.0027], ["Si", 0.7316, 0.505, 0.0012], ["O", 0.4776, 0.9604, 0.4995], ["B", 0.661, 0.1361, 0.7955], ["Dy", 0.6359, 0.6253, 0.6098], ["B", 0.3943, 0.7863, 0.5784], ["O", 0.8292, 0.419, 0.7105], ["O", 0.9122, 0.1927, 0.8433], ["O", 0.4895, 0.521, 0.6369], ["O", 0.5555, 0.1513, 0.7731], ["B", 0.2551, 0.6625, 0.8141], ["B", 0.322, 0.1176, 0.6073], ["O", 0.7391, 0.9205, 0.5606], ["O", 0.697, 0.9827, 0.7134], ["O", 0.8897, 0.7149, 0.7042], ["O", 0.2758, 0.4348, 0.6987], ["O", 0.1112, 0.6412, 0.9934], ["B", 0.4343, 0.4085, 0.6187], ["O", 0.5215, 0.6143, 0.74], ["O", 0.9634, 0.3398, 0.6252], ["O", 0.8413, 0.499, 0.8296], ["O", 0.0204, 0.4904, 0.5148], ["O", 0.2375, 0.9443, 0.6778], ["O", 0.6214, 0.4771, 0.8373], ["O", 0.3903, 0.7893, 0.6851], ["O", 0.9076, 0.002, 0.7398], ["Dy", 0.8988, 0.5023, 0.5799], ["O", 0.1327, 0.6938, 0.6645], ["B", 0.4696, 0.0711, 0.8709], ["O", 0.774, 0.739, 0.8339], ["O", 0.6305, 0.6126, 0.99], ["B", 0.168, 0.8561, 0.7833], ["O", 0.3494, 0.2422, 0.7257], ["O", 0.9949, 0.4927, 0.7549], ["B", 0.6578, 0.6063, 0.5078], ["O", 0.3132, 0.786, 0.9202], ["Dy", 0.3475, 0.115, 0.7851], ["O", 0.4289, 0.0799, 0.6243], ["B", 0.7848, 0.9748, 0.7513], ["O", 0.7744, 0.2906, 0.8971], ["O", 0.0841, 0.0813, 0.6931], ["O", 0.7866, 0.9182, 0.952], ["O", 0.8989, 0.7703, 0.9095], ["O", 0.4255, 0.3166, 0.6584], ["O", 0.6136, 0.4193, 0.7223], ["O", 0.5093, 0.3409, 0.5873], ["O", 0.4428, 0.4497, 0.9158], ["O", 0.112, 0.7775, 0.8972], ["B", 0.438, 0.785, 0.9176], ["Dy", 0.9189, 0.9508, 0.5738], ["O", 0.3175, 0.8037, 0.4915], ["O", 0.0252, 0.8201, 0.6157], ["O", 0.3573, 0.8985, 0.5605], ["B", 0.8861, 0.8444, 0.945], ["O", 0.7631, 0.8404, 0.7662], ["O", 0.5, 0.7904, 0.9569], ["O", 0.5577, 0.5266, 0.5013], ["O", 0.3805, 0.3788, 0.9886], ["B", 0.0017, 0.7235, 0.889], ["Dy", 0.1787, 0.3987, 0.7613], ["B", 0.7846, 0.2691, 0.5346], ["O", 0.0746, 0.6104, 0.5933], ["O", 0.2641, 0.785, 0.7994], ["O", 0.5207, 0.2269, 0.95], ["O", 0.4438, 0.9719, 0.8429], ["B", 0.8559, 0.3647, 0.9275], ["Dy", 0.0209, 0.8679, 0.6922], ["O", 0.7787, 0.2949, 0.4907], ["Dy", 0.5268, 0.1439, 0.688], ["B", 0.3484, 0.3332, 0.6935], ["B", 0.7341, 0.9819, 0.6679], ["B", 0.717, 0.3589, 0.7076], ["B", 0.1852, 0.0603, 0.6688], ["O", 0.0002, 0.0155, 0.5102], ["O", 0.5823, 0.8381, 0.8075], ["O", 0.9835, 0.2826, 0.7384], ["B", 0.3472, 0.9185, 0.5128], ["O", 0.735, 0.596, 0.5423], ["O", 0.3728, 0.3933, 0.4733], ["O", 0.1876, 0.2295, 0.7984], ["O", 0.1172, 0.128, 0.9875], ["O", 0.9702, 0.8446, 0.9788], ["O", 0.5038, 0.7847, 0.8789], ["B", 0.8072, 0.6887, 0.6715], ["O", 0.7149, 0.5577, 0.7716], ["O", 0.1591, 0.6303, 0.4746], ["O", 0.751, 0.0527, 0.788], ["O", 0.835, 0.6276, 0.633], ["O", 0.2657, 0.0175, 0.5016], ["O", 0.3153, 0.6917, 0.5858], ["B", 0.9118, 0.5242, 0.8666], ["B", 0.078, 0.7079, 0.6237], ["B", 0.7189, 0.5119, 0.8151], ["O", 0.4294, 0.1813, 0.8589], ["O", 0.3055, 0.1495, 0.5638], ["O", 0.22, 0.1327, 0.6348], ["B", 0.3502, 0.905, 0.6934], ["O", 0.9435, 0.2857, 0.9522], ["O", 0.2537, 0.5078, 0.9502], ["Dy", 0.9127, 0.179, 0.6754], ["O", 0.6396, 0.0164, 0.6422], ["O", 0.1792, 0.9815, 0.7864], ["O", 0.7103, 0.4226, 0.602], ["O", 0.8535, 0.9706, 0.6559], ["B", 0.2602, 0.1272, 0.5226], ["O", 0.6878, 0.2075, 0.8347], ["O", 0.3119, 0.4423, 0.6024], ["O", 0.8976, 0.2944, 0.5527], ["O", 0.6262, 0.1218, 0.468], ["O", 0.2412, 0.5645, 0.7891], ["O", 0.7706, 0.4239, 0.9595], ["O", 0.7123, 0.2422, 0.6921], ["Dy", 0.5633, 0.3353, 0.8788], ["Dy", 0.9074, 0.672, 0.7775], ["B", 0.5661, 0.1094, 0.9452], ["O", 0.6846, 0.7249, 0.6751], ["B", 0.7103, 0.8065, 0.807], ["O", 0.5151, 0.7829, 0.5907], ["B", 0.3626, 0.444, 0.9477], ["O", 0.9513, 0.134, 0.6035], ["O", 0.6649, 0.7022, 0.4787], ["O", 0.6841, 0.2373, 0.5599], ["B", 0.6327, 0.3394, 0.5846], ["Dy", 0.5638, 0.8052, 0.7258], ["O", 0.6293, 0.0711, 0.9812], ["O", 0.0646, 0.8013, 0.7662], ["Dy", 0.2211, 0.5401, 0.5514], ["O", 0.2166, 0.229, 0.4996], ["B", 0.5079, 0.8601, 0.8436], ["B", 0.9437, 0.2536, 0.5936], ["Dy", 0.565, 0.984, 0.5732], ["B", 0.61, 0.5325, 0.7436], ["Dy", 0.3162, 0.6061, 0.6588], ["B", 0.8031, 0.2265, 0.8572], ["O", 0.8645, 0.8604, 0.4695], ["O", 0.9217, 0.4609, 0.9043], ["O", 0.9894, 0.6267, 0.86], ["O", 0.4205, 0.9774, 0.7217], ["B", 0.2304, 0.736, 0.8906], ["O", 0.541, 0.0425, 0.9084], ["B", 0.9334, 0.3998, 0.7351], ["Dy", 0.0184, 0.1224, 0.7873], ["O", 0.2645, 0.6521, 0.8603]]}, "structure_after_r2scan": {"lattice_angstrom": [[10.88, 0.0, 0.0], [0.0, 10.88, 0.0], [0.0, 0.0, 30.048]], "sites_fractional": [["Si", 0.9678, 0.9719, 0.4592], ["Si", 0.2775, 0.2827, 0.452], ["Si", 0.0408, 0.5314, 0.4612], ["Si", 0.2452, 0.7414, 0.4485], ["Si", 0.5246, 0.0189, 0.4502], ["Si", 0.7229, 0.2255, 0.4451], ["Si", 0.4875, 0.4824, 0.4527], ["Si", 0.764, 0.7692, 0.4435], ["Si", 0.1273, 0.3838, 0.4104], ["Si", 0.3762, 0.1288, 0.4092], ["Si", 0.119, 0.8795, 0.4106], ["Si", 0.3831, 0.6266, 0.4066], ["Si", 0.6207, 0.3747, 0.4047], ["Si", 0.8789, 0.1199, 0.4089], ["Si", 0.6271, 0.8828, 0.4022], ["Si", 0.8873, 0.6217, 0.4105], ["Si", 0.0024, 0.2523, 0.3645], ["Si", 0.2483, 0.0013, 0.3643], ["Si", 0.0028, 0.7511, 0.3627], ["Si", 0.2525, 0.5023, 0.3622], ["Si", 0.4973, 0.2483, 0.3606], ["Si", 0.7551, 0.0056, 0.3598], ["Si", 0.5023, 0.7519, 0.3608], ["Si", 0.755, 0.5014, 0.3635], ["Si", 0.125, 0.125, 0.3168], ["Si", 0.375, 0.375, 0.3168], ["Si", 0.125, 0.625, 0.3168], ["Si", 0.375, 0.875, 0.3168], ["Si", 0.625, 0.125, 0.3168], ["Si", 0.875, 0.375, 0.3168], ["Si", 0.625, 0.625, 0.3168], ["Si", 0.875, 0.875, 0.3168], ["Si", 0.0, 0.0, 0.2716], ["Si", 0.25, 0.25, 0.2716], ["Si", 0.0, 0.5, 0.2716], ["Si", 0.25, 0.75, 0.2716], ["Si", 0.5, 0.0, 0.2716], ["Si", 0.75, 0.25, 0.2716], ["Si", 0.5, 0.5, 0.2716], ["Si", 0.75, 0.75, 0.2716], ["Si", 0.125, 0.375, 0.2263], ["Si", 0.375, 0.125, 0.2263], ["Si", 0.125, 0.875, 0.2263], ["Si", 0.375, 0.625, 0.2263], ["Si", 0.625, 0.375, 0.2263], ["Si", 0.875, 0.125, 0.2263], ["Si", 0.625, 0.875, 0.2263], ["Si", 0.875, 0.625, 0.2263], ["Si", 0.0, 0.25, 0.181], ["Si", 0.25, 0.0, 0.181], ["Si", 0.0, 0.75, 0.181], ["Si", 0.25, 0.5, 0.181], ["Si", 0.5, 0.25, 0.181], ["Si", 0.75, 0.0, 0.181], ["Si", 0.5, 0.75, 0.181], ["Si", 0.75, 0.5, 0.181], ["Si", 0.125, 0.125, 0.1358], ["Si", 0.375, 0.375, 0.1358], ["Si", 0.125, 0.625, 0.1358], ["Si", 0.375, 0.875, 0.1358], ["Si", 0.625, 0.125, 0.1358], ["Si", 0.875, 0.375, 0.1358], ["Si", 0.625, 0.625, 0.1358], ["Si", 0.875, 0.875, 0.1358], ["Si", 0.9931, 0.0067, 0.0913], ["Si", 0.2437, 0.2556, 0.0885], ["Si", 0.9972, 0.4978, 0.0899], ["Si", 0.2592, 0.7485, 0.092], ["Si", 0.5, 0.9975, 0.0891], ["Si", 0.7514, 0.2454, 0.0889], ["Si", 0.4966, 0.4996, 0.0901], ["Si", 0.7519, 0.746, 0.0917], ["Si", 0.1146, 0.3767, 0.0406], ["Si", 0.3787, 0.1308, 0.0433], ["Si", 0.1282, 0.8772, 0.0531], ["Si", 0.3707, 0.6224, 0.0429], ["Si", 0.6248, 0.3734, 0.0461], ["Si", 0.8685, 0.1168, 0.0401], ["Si", 0.6246, 0.8622, 0.0465], ["Si", 0.8679, 0.6183, 0.0448], ["Si", 0.0013, 0.2352, 0.9948], ["Si", 0.2055, 0.0414, 0.0126], ["Si", 0.0152, 0.742, 0.0114], ["Si", 0.21, 0.5363, 0.9996], ["Si", 0.4816, 0.2787, 0.9994], ["Si", 0.7369, 0.9825, 0.9973], ["Si", 0.5267, 0.7184, 0.0005], ["Si", 0.7268, 0.507, 0.9977], ["O", 0.4788, 0.961, 0.4977], ["B", 0.6592, 0.1364, 0.7925], ["Dy", 0.6338, 0.625, 0.6077], ["B", 0.3937, 0.7863, 0.5766], ["O", 0.8304, 0.4169, 0.7115], ["O", 0.9098, 0.1935, 0.8392], ["O", 0.4871, 0.52, 0.6334], ["O", 0.556, 0.1532, 0.7686], ["B", 0.2568, 0.6581, 0.8135], ["B", 0.3191, 0.1183, 0.6067], ["O", 0.7401, 0.9247, 0.5572], ["O", 0.6958, 0.9815, 0.7112], ["O", 0.8875, 0.7133, 0.7024], ["O", 0.2747, 0.4335, 0.697], ["O", 0.1083, 0.6436, 0.9893], ["B", 0.4305, 0.4075, 0.6161], ["O", 0.518, 0.6114, 0.7332], ["O", 0.959, 0.3408, 0.6241], ["O", 0.835, 0.5002, 0.8267], ["O", 0.0184, 0.4931, 0.5127], ["O", 0.2363, 0.943, 0.6759], ["O", 0.6143, 0.476, 0.8337], ["O", 0.3912, 0.7901, 0.682], ["O", 0.9052, 0.9978, 0.739], ["Dy", 0.8965, 0.5031, 0.5777], ["O", 0.1334, 0.6928, 0.6624], ["B", 0.4719, 0.0728, 0.8679], ["O", 0.7712, 0.7368, 0.8316], ["O", 0.6265, 0.6142, 0.9844], ["B", 0.1696, 0.8501, 0.7813], ["O", 0.3482, 0.2401, 0.7233], ["O", 0.9988, 0.4908, 0.7542], ["B", 0.6575, 0.6076, 0.5057], ["O", 0.3019, 0.8031, 0.9151], ["Dy", 0.349, 0.1121, 0.7827], ["O", 0.4283, 0.0812, 0.622], ["B", 0.7819, 0.9716, 0.7499], ["O", 0.772, 0.2884, 0.8941], ["O", 0.0828, 0.0789, 0.6929], ["O", 0.7792, 0.9143, 0.9505], ["O", 0.8886, 0.7652, 0.9077], ["O", 0.4237, 0.3163, 0.656], ["O", 0.6139, 0.4165, 0.7196], ["O", 0.5044, 0.3403, 0.584], ["O", 0.4409, 0.4522, 0.9125], ["O", 0.0995, 0.7868, 0.8919], ["B", 0.4267, 0.7901, 0.9156], ["Dy", 0.9193, 0.9524, 0.5723], ["O", 0.3199, 0.8032, 0.4889], ["O", 0.0218, 0.8198, 0.6148], ["O", 0.3558, 0.8976, 0.5583], ["B", 0.8783, 0.8405, 0.9434], ["O", 0.758, 0.8371, 0.7639], ["O", 0.4841, 0.7893, 0.9556], ["O", 0.5588, 0.5264, 0.4987], ["O", 0.3815, 0.3824, 0.9857], ["B", 0.9919, 0.7244, 0.8863], ["Dy", 0.1826, 0.3957, 0.7606], ["B", 0.7824, 0.2704, 0.5324], ["O", 0.0711, 0.6129, 0.591], ["O", 0.267, 0.7785, 0.7959], ["O", 0.5178, 0.2279, 0.9478], ["O", 0.4457, 0.9728, 0.8401], ["B", 0.8517, 0.3641, 0.9251], ["Dy", 0.0197, 0.8664, 0.6913], ["O", 0.7795, 0.2956, 0.4884], ["Dy", 0.5276, 0.1451, 0.6862], ["B", 0.3471, 0.3318, 0.6914], ["B", 0.7345, 0.9833, 0.6661], ["B", 0.719, 0.3563, 0.7068], ["B", 0.1852, 0.0602, 0.6688], ["O", 0.9998, 0.0143, 0.5084], ["O", 0.5772, 0.8318, 0.8054], ["O", 0.9861, 0.2799, 0.7372], ["B", 0.3479, 0.9183, 0.5108], ["O", 0.7347, 0.5987, 0.5404], ["O", 0.3741, 0.3921, 0.4699], ["O", 0.1895, 0.2236, 0.7958], ["O", 0.1143, 0.1295, 0.9844], ["O", 0.9665, 0.842, 0.9755], ["O", 0.4964, 0.785, 0.8774], ["B", 0.8047, 0.6889, 0.6695], ["O", 0.708, 0.5605, 0.7689], ["O", 0.159, 0.6302, 0.4716], ["O", 0.7451, 0.0478, 0.7865], ["O", 0.8323, 0.6255, 0.6314], ["O", 0.2666, 0.0169, 0.4989], ["O", 0.3154, 0.6914, 0.5842], ["B", 0.906, 0.5236, 0.864], ["B", 0.076, 0.7079, 0.6223], ["B", 0.7122, 0.5129, 0.8124], ["O", 0.4319, 0.1821, 0.8546], ["O", 0.2939, 0.1448, 0.5633], ["O", 0.2205, 0.1357, 0.6359], ["B", 0.3498, 0.9048, 0.6911], ["O", 0.9378, 0.2859, 0.9504], ["O", 0.2547, 0.5135, 0.9481], ["Dy", 0.914, 0.1782, 0.6739], ["O", 0.6418, 0.02, 0.6398], ["O", 0.1817, 0.9756, 0.7829], ["O", 0.706, 0.4233, 0.5984], ["O", 0.8543, 0.9717, 0.6544], ["B", 0.2576, 0.1252, 0.521], ["O", 0.6866, 0.2112, 0.8304], ["O", 0.3079, 0.4419, 0.6003], ["O", 0.8948, 0.2947, 0.5513], ["O", 0.6268, 0.1226, 0.4647], ["O", 0.253, 0.5565, 0.7897], ["O", 0.7632, 0.4272, 0.9547], ["O", 0.7156, 0.2412, 0.6898], ["Dy", 0.5628, 0.3358, 0.8776], ["Dy", 0.9047, 0.6695, 0.7754], ["B", 0.5656, 0.1114, 0.9429], ["O", 0.6834, 0.7296, 0.6719], ["B", 0.7062, 0.8035, 0.805], ["O", 0.5157, 0.7832, 0.5876], ["B", 0.3627, 0.4485, 0.9453], ["O", 0.9501, 0.1352, 0.6018], ["O", 0.6653, 0.7018, 0.4759], ["O", 0.6797, 0.2382, 0.5564], ["B", 0.628, 0.3391, 0.5815], ["Dy", 0.5625, 0.8051, 0.7238], ["O", 0.6277, 0.0725, 0.9788], ["O", 0.065, 0.7951, 0.7647], ["Dy", 0.2178, 0.5434, 0.5503], ["O", 0.2181, 0.2285, 0.4977], ["B", 0.5047, 0.8585, 0.8419], ["B", 0.9398, 0.2549, 0.5924], ["Dy", 0.565, 0.9836, 0.5715], ["B", 0.6067, 0.5309, 0.7401], ["Dy", 0.3178, 0.6054, 0.6586], ["B", 0.8011, 0.227, 0.8538], ["O", 0.8644, 0.8615, 0.4658], ["O", 0.919, 0.4575, 0.9008], ["O", 0.9833, 0.6263, 0.8575], ["O", 0.4209, 0.9777, 0.7188], ["B", 0.219, 0.746, 0.8875], ["O", 0.5444, 0.0463, 0.905], ["B", 0.9362, 0.3972, 0.7352], ["Dy", 0.0208, 0.1187, 0.7854], ["O", 0.2531, 0.6556, 0.8595]]}, "definitions": "The barrier for holes is the channel's valence edge less the insulator's, and that for electrons is the insulator's conduction edge less the channel's. By our own rule, the glass's valence edge passes over one filled level for every 20 anions, which in oxides usually puts it 0.2 to 0.7 eV under the highest, and with nitrogen can put it further. Its conduction edge passes over up to as many empty levels that are spread over fewer than ten atoms.", "run_times": ["r²SCAN and HSE06 on the channel's crystal in our DFT code (8 atoms): 26 s on 16 vCPUs (Intel Xeon).", "melt, quench and vibrations of the glass with PET-MAD, 6 runs (125 atoms): 1,876 to 4,051 s each on 4 vCPUs (AMD EPYC, Intel Xeon).", "r²SCAN relaxation of the glass in our DFT code, 6 runs (125 atoms): 214 to 1,326 s each on 16 vCPUs (AMD EPYC, Intel Xeon).", "levels of the glass in our DFT code, once with HSE06 and twice with dielectric-dependent PBE0, 6 runs (125 atoms): 291 to 507 s each on 16 vCPUs (AMD EPYC, Intel Xeon).", "melt and quench of the insulator on the channel with PET-MAD, 10 runs (229 atoms): 967 to 2,724 s each on 16 vCPUs (AMD EPYC, Intel Xeon).", "r²SCAN relaxation of the stack in our DFT code, 10 runs (229 atoms): 106 to 432 s each on 16 vCPUs (AMD EPYC, Intel Xeon)."]}